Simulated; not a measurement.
{"formula": "NpO2(CO3)", "space_group": "Imm2", "property": "band gap", "method": {"name": "HSE06, without phonons or spin–orbit coupling", "program": "dft", "known_error": "We have no test on such magnets, and in our tests on four magnetic dioxides of actinides HSE06 missed the measured gap by 0.3 eV on average."}, "notes": ["Whether the gap is direct is judged in the zone of the magnetic cell, which is twice as large as the crystal's primitive cell and folds its bands.", "Spin–orbit coupling, which is left out, splits a partly filled f shell, and may change this gap markedly.", "The remaining notes are on the crystal's structure and ground state.", "A partly filled 5f shell has several states in r²SCAN, and a calculation can end in one that is up to 0.1 eV per atom above the lowest, with another gap and another ranking of the magnetic orders.", "The ground state's moments on neptunium are the spins alone, without the orbital moments that spin–orbit coupling brings. The real moments on neptunium, and their order, may be quite different, or they may vanish.", "r²SCAN puts the filled 5f levels of neptunium too high and the empty ones too low, so the real gap may be much wider than r²SCAN's, as it was by 1.5 to 2 eV in our tests of three dioxides.", "r²SCAN+rVV10 can choose the wrong magnetic order, or give one to a crystal that really has none."], "structure": {"cell": {"a": 4.814, "b": 8.986, "c": 4.27}, "sites": [["Np", "2a", 0, 0, 0], ["C", "2b", 0, 0.5, 0.1169], ["O", "2b", 0, 0.5, 0.4202], ["O", "4c", 0.2632, 0, 0.487], ["O", "4d", 0, 0.1936, 0.9984]], "relaxed_in": "r²SCAN+rVV10", "starting_structure": "a calculated one, made by putting other elements into a structure from the Materials Project or the Crystallography Open Database and relaxing it with the learned potential PET-OMat"}, "values": {"band_gap_eV": 3.54, "gap_type": "direct", "least_direct_gap_eV": 3.54, "band_gap_with_spin_orbit_eV": null, "sizes_of_the_largest_moments_within_atomic_spheres_μB": {"Np": 0.78}}, "ground_state": {"method": "r²SCAN+rVV10", "program": "dft", "energy_above_hull_meV_per_atom": 0, "band_gap_eV": 0.97, "band_gap_with_spin_orbit_eV": 0.71, "magnetic_order": "antiferromagnetic"}, "notes_on_the_results": {"notes": ["HSE06 with spin–orbit coupling isn't set up here for magnets. The change that the coupling makes in r²SCAN+rVV10 would leave a gap of 3.28 eV, but what it does to this partly filled shell there needn't hold in HSE06."]}, "run_times": {"this_property": ["HSE06 single point with band energies, 2 runs (14 atoms, 45 k-points, bands at 7 k-points, spin-polarised): 5.0 to 5.3 min each on 16 vCPUs (Intel Xeon).", "PBEsol+U single point, 2 runs (14 atoms, 18 k-points, spin-polarised): 15 to 55 s each on 4 vCPUs (Intel Xeon).", "PBEsol+U search for the lowest filling of the orbitals (14 atoms, 18 k-points, spin-polarised, light settings): 1.9 min on 4 vCPUs (Intel Xeon).", "Together these used 3.0 vCPU-hours."]}}